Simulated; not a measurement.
{"formula": "FeNi3Pt", "space_group": "P-1", "property": "magnetic ground state among collinear orders", "method": {"name": "r²SCAN", "program": "dft", "known_error": "On metals of V to Ni other than oxides and halides in our tests, it told rightly whether a magnet has a net moment or is an antiferromagnet in 82 of 96, made strong magnets' net moments 14% too large on average, and gave moments to 13 of 22 that have no magnetic order. Its competing phases and elements may have used any of our builds. Put on one zero, their energies agreed within 0.13 meV per atom in nine of ten, but about one magnetic run in fifty ended in another state."}, "notes": ["The moments are spins alone, and a site's is that within a sphere whose radius is about 0.4 of its atom's shortest bond.", "A label such as Ni1 counts that element's sites, in the structure's order.", "The values with spin–orbit coupling rest on a further run, with no atom moved and the spins started along c. All the others leave it out.", "Moments that are too large can reverse the polarisation's sign, as they do in iron.", "r²SCAN puts the magnetic metals Cr, Fe and Co too low in energy beside many of their compounds, so one that has been made can seem unstable, most of all where that element is among its competing phases.", "In our tests r²SCAN made most magnetic metals' net moments too large, a few by over half. A weak moment can be several times too large, and even a large one may not be real."], "caution": "Some of these results are doubtful; see the notes after them.", "values": {"magnetic_order": "ferromagnetic", "kind_of_order_is_decided_in_this_method": true, "net_moment_μB_per_formula_unit": 5.65, "magnetisation_T": 1.11, "site_moments_μB": {"Fe": 3.15, "Ni1": 0.81, "Ni2": 0.82, "Ni3": 0.81, "Pt": 0.38}, "spin_polarisation_at_fermi_level_percent": -66, "with_spin_orbit": {"sizes_of_spin_moments_μB": {"Fe": 3.14, "Ni": 0.8, "Pt": 0.37}, "net_spin_moment_μB_per_formula_unit": 5.58}, "without_it_on_the_same_k_points": {"sizes_of_spin_moments_μB": {"Fe": 3.15, "Ni": 0.81, "Pt": 0.37}, "net_spin_moment_μB_per_formula_unit": 5.63}, "list_of_orders": [{"order": "parallel spins", "energy_meV_per_magnetic_atom": 0}, {"order": "spins opposed in none of the Fe–Fe pairs at 2.57 Å, none at 2.76 Å, none at 3.43 Å and half at 5.63 Å", "energy_meV_per_magnetic_atom": 18.2}, {"order": "spins opposed in none of the Fe–Fe pairs at 2.57 Å, none at 2.76 Å, none at 3.43 Å and all at 5.63 Å", "energy_meV_per_magnetic_atom": 37}, {"order": "spins opposed in none of the Fe–Fe pairs at 2.57 Å, all at 2.76 Å, none at 3.43 Å and none at 5.63 Å", "energy_meV_per_magnetic_atom": 70}, {"order": "spins opposed in all of the Fe–Fe pairs at 2.57 Å, all at 2.76 Å, none at 3.43 Å and none at 5.63 Å", "energy_meV_per_magnetic_atom": 77}]}, "structure": {"cell": {"a": 4.435, "b": 4.442, "c": 6.777, "alpha": 70.75, "beta": 71.01, "gamma": 80.65}, "sites": [["Fe", "2i", 0.1733, 0.2367, 0.4447], ["Ni", "2i", 0.254, 0.757, 0.7444], ["Ni", "2i", 0.3579, 0.2447, 0.0504], ["Ni", "2i", 0.4453, 0.7483, 0.3573], ["Pt", "2i", 0.0478, 0.7346, 0.1591]], "relaxed_in": "r²SCAN", "starting_structure": "a calculated one from the Alexandria database"}, "ground_state": {"method": "r²SCAN", "program": "dft", "energy_above_hull_meV_per_atom": 66}, "notes_on_the_results": {"notes": ["By their coarse meshes of k-points, the list's energies can be several meV off.", "The polarisation is averaged over about 0.1 eV, and is negative since it favours the minority spin.", "This is the lowest state found from 19 collinear starts. The list's distances and energies, per Fe or Ni atom, are from rougher runs with fewer k-points, on the structure relaxed from parallel spins. With the two compared states relaxed and with the full k-points, the best other state of short period (spins opposed in none of the pairs at 2.57 Å, none at 2.76 Å, none at 3.43 Å and all at 5.63 Å) lies 35 meV per Fe or Ni atom higher. An order that turns over less often, as with two layers up and two down, or unevenly, as with one spin in four, lies closer to parallel spins, at +18.2 meV per Fe or Ni atom in the rougher runs, but isn't counted as the best other state. The list leaves out further states, from +75 up."]}}